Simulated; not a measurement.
{"material": "amorphous As₂₁Se₇₉", "family": "selector and phase-change alloys", "design": {"base": "Se", "second": "As", "second_percent": 21, "third": null, "third_percent": 0, "fourth": null, "fourth_percent": 0}, "nominal_atomic_percent": {"As": 21.0, "Se": 79.0}, "method": "One cell of this glass, which learned potentials quenched from the melt and DFT then relaxed. One cell's values scatter about the glass's. The melts were cooled under a load, which was chosen to bring six trial glasses near their measured densities. So fast a quench leaves more disorder than a real glass has, and the composition may really crystallise or unmix. VASP then calculated the cells in r²SCAN+rVV10 at one k-point, without spin. A learned potential proposes how the ions follow a strain or a field, and directions in which it slides are pinned. That can leave one cell's modulus a fifth too high. The moduli are Voigt's averages, an upper bound. Neighbours are counted within 0.4 Å of the sum of their covalent radii but not across four-membered rings, and their means are over the atoms. The mean bond length averages each kind of bond's median. The formation energy is from the elements' crystals and molecules, with no correction. The electrons' responses are plain r²SCAN's. The spectrum is of independent electrons on a finer mesh, with the empty bands raised by HSE06's shift. Tauc's line is fitted where α is 100,000 to 400,000 per cm. The index is at 1550 nm, from that spectrum alone. The index leaves out the defects' absorption, below the Tauc gap or under 0.25 eV in r²SCAN. A nearly gapless cell's index can be a fifth from the others'.", "check_against_measurements": {"summary": "Against measurements on chalcogenide films and glasses, this method's mean error, and its root-mean-square error in a change, were: density 3% low and 4% (32 cases, and 1 with no value); Young's modulus 14% low and 20% (32 cases); index 7% high and 11% (18 cases); dielectric constant κ 4% high and 24% (8 cases, and 2 with no value); Tauc gap 22% low and 29% (27 cases). Over amorphous materials of all sorts, they were 1% high and 2% for 50 bond lengths, and 1% high and 13% for 53 coordination numbers. Between like materials the Tauc gap did no better than predicting no change. There were too few cases to judge dielectric constant κ. No formation energy or thermal conductivity was compared.", "properties": {"density": {"bar": "met", "least_change_taken_as_resolved": "10%"}, "Young's modulus": {"bar": "missed, with an error in a change of 20%, against a bar of 13% and 44% for predicting no change", "least_change_taken_as_resolved": "22%"}, "refractive index": {"bar": "missed, with an error in a change of 11%, against a bar of 3.5% and 22% for predicting no change", "least_change_taken_as_resolved": "13%"}, "mean bond length": {"bar": "missed, with an error in a change of 2.7% among films, against a bar of 2% and 22% for predicting no change", "least_change_taken_as_resolved": "4%"}, "mean coordination number": {"bar": "missed, with an error in a change of 13% (15% among films), against a bar of 10% and 69% for predicting no change", "least_change_taken_as_resolved": "17%"}}, "failed": {"Tauc gap, between like materials": "an error in a change of 29%, against a bar of 9% and 24% for predicting no change"}}, "atoms_in_the_cell": {"As": 22, "Se": 81}, "density_g_per_cm3": 4.236, "youngs_modulus_gpa": 12.724, "mean_coordination": 2.214, "mean_bond_length_angstrom": 2.398, "formation_energy_ev_per_atom": 0.035, "bulk_modulus_gpa": 9.029, "shear_modulus_gpa": 5.029, "failures": [], "structure_from_the_learned_potential": {"cubic_cell_side_angstrom": 14.533, "positions_angstrom": {"As": [[5.117, 2.849, 12.586], [0.971, 6.339, 11.825], [7.399, 7.262, 5.054], [6.427, 3.627, 8.042], [3.687, 1.877, 9.634], [1.653, 4.071, 13.759], [0.868, 9.608, 11.903], [13.742, 13.45, 12.616], [1.791, 13.43, 9.851], [11.965, 14.056, 3.061], [2.987, 5.707, 5.173], [2.459, 9.019, 4.155], [7.039, 1.13, 3.863], [7.86, 7.195, 8.533], [6.866, 11.977, 5.89], [4.416, 0.676, 1.073], [6.17, 11.783, 13.522], [10.187, 5.249, 5.831], [13.28, 10.611, 0.059], [12.187, 3.091, 3.589], [9.894, 3.852, 9.04], [10.35, 9.411, 1.333]], "Se": [[4.446, 0.618, 12.297], [7.903, 13.642, 11.135], [4.72, 9.817, 4.493], [9.81, 7.81, 9.812], [6.121, 0.641, 6.091], [6.759, 7.076, 2.811], [2.92, 6.927, 3.083], [11.51, 6.929, 8.412], [10.942, 7.597, 6.247], [8.181, 2.324, 1.135], [0.643, 11.773, 3.454], [3.647, 13.029, 6.749], [13.111, 10.315, 12.198], [6.969, 9.025, 9.836], [0.174, 4.738, 9.21], [13.315, 5.65, 12.558], [8.576, 10.384, 6.535], [13.54, 1.33, 12.912], [7.124, 5.206, 9.76], [10.406, 12.381, 3.833], [4.03, 10.572, 13.52], [1.815, 11.095, 9.235], [5.41, 8.242, 6.093], [12.799, 4.393, 10.576], [12.358, 4.34, 6.481], [7.717, 9.964, 13.386], [13.362, 12.812, 7.487], [11.752, 2.654, 8.008], [14.176, 6.682, 4.632], [1.041, 7.933, 13.659], [0.398, 8.042, 10.143], [8.531, 9.288, 4.447], [4.066, 7.039, 10.755], [12.052, 2.268, 1.28], [8.847, 5.13, 12.8], [2.432, 7.437, 6.791], [0.035, 7.61, 6.743], [4.623, 9.107, 9.753], [11.011, 11.385, 0.185], [4.554, 9.212, 0.803], [9.887, 12.407, 11.216], [10.856, 7.989, 13.979], [11.106, 13.355, 7.755], [10.645, 0.365, 1.244], [8.574, 2.729, 7.399], [7.979, 9.799, 1.189], [3.47, 2.856, 7.293], [7.038, 4.351, 0.915], [1.094, 2.226, 12.265], [6.739, 1.055, 14.285], [0.336, 3.89, 1.222], [13.411, 10.145, 3.526], [1.55, 13.101, 12.212], [5.571, 6.778, 12.556], [8.047, 13.938, 6.63], [10.185, 11.597, 9.038], [6.104, 1.85, 9.602], [1.338, 1.859, 7.018], [9.562, 2.194, 10.786], [11.277, 1.164, 4.698], [1.437, 2.396, 2.718], [14.003, 13.978, 9.473], [6.005, 4.799, 3.003], [5.373, 11.857, 7.808], [7.131, 13.506, 2.759], [4.444, 6.906, 0.029], [2.124, 10.417, 2.174], [0.517, 2.348, 9.144], [1.81, 0.401, 1.65], [3.832, 3.575, 0.084], [3.439, 3.846, 10.979], [14.207, 12.831, 0.368], [6.159, 12.066, 11.146], [10.535, 3.386, 12.519], [1.848, 11.485, 6.906], [10.342, 4.707, 3.495], [11.978, 11.126, 5.054], [9.582, 6.107, 0.22], [4.91, 1.929, 3.129], [4.92, 13.048, 2.16], [0.804, 4.699, 5.052]]}}, "structure_relaxed_by_dft": {"cubic_cell_side_angstrom": 14.664, "positions_angstrom": {"As": [[5.206, 2.763, 12.642], [1.084, 6.489, 11.864], [7.408, 7.341, 5.052], [6.683, 3.504, 8.19], [3.75, 1.872, 9.504], [1.839, 4.023, 13.66], [0.879, 9.789, 11.922], [13.875, 13.64, 12.789], [1.768, 13.569, 9.935], [11.948, 14.338, 3.277], [2.621, 5.56, 4.973], [2.44, 9.045, 4.203], [6.975, 1.087, 3.894], [7.924, 7.109, 8.712], [6.911, 11.945, 5.966], [4.659, 0.703, 0.85], [6.267, 11.742, 13.565], [10.171, 5.322, 6.258], [13.373, 10.675, 14.663], [11.887, 3.204, 3.851], [10.074, 3.811, 9.36], [10.428, 9.621, 1.38]], "Se": [[4.6, 0.462, 12.724], [8.057, 13.589, 11.255], [4.711, 9.846, 4.546], [9.802, 7.849, 10.006], [6.269, 0.637, 6.216], [6.709, 7.165, 2.811], [2.887, 6.984, 3.057], [11.638, 7.184, 8.648], [11.064, 7.656, 6.447], [8.335, 2.43, 1.307], [0.743, 11.871, 3.547], [3.701, 13.096, 6.853], [13.225, 10.437, 12.267], [7.015, 9.031, 9.922], [0.112, 5.081, 9.296], [13.576, 5.836, 12.697], [8.7, 10.415, 6.564], [13.765, 1.387, 13.325], [7.262, 5.093, 9.958], [10.516, 12.486, 3.873], [4.083, 10.58, 13.601], [1.652, 11.245, 9.291], [5.473, 8.322, 6.15], [12.995, 4.504, 10.78], [12.375, 4.366, 6.72], [7.759, 9.874, 13.547], [13.441, 13.237, 7.609], [11.971, 2.658, 8.311], [14.136, 6.963, 4.291], [1.206, 8.147, 13.68], [0.53, 8.161, 10.17], [8.63, 9.354, 4.466], [4.187, 6.951, 10.889], [12.009, 2.421, 1.501], [9.098, 5.181, 13.064], [2.18, 7.226, 6.686], [14.465, 7.633, 6.496], [4.662, 9.03, 9.85], [11.134, 11.529, 0.122], [4.63, 9.238, 0.76], [9.996, 12.28, 11.31], [10.896, 8.178, 14.172], [11.158, 13.533, 7.927], [10.8, 0.418, 1.287], [8.883, 2.542, 7.748], [8.038, 9.957, 1.227], [3.788, 3.115, 7.432], [7.148, 4.442, 0.986], [0.99, 2.236, 12.225], [6.967, 1.112, 14.592], [0.501, 3.852, 0.962], [13.542, 10.355, 3.451], [1.532, 13.278, 12.326], [5.685, 6.758, 12.691], [8.133, 13.937, 6.613], [10.368, 11.621, 9.09], [6.161, 1.693, 9.678], [1.528, 2.382, 6.934], [9.775, 2.226, 11.176], [10.88, 1.245, 4.781], [1.531, 2.145, 2.297], [14.161, 14.372, 9.586], [5.954, 4.901, 2.991], [5.434, 11.894, 7.892], [7.075, 13.561, 2.772], [4.501, 6.944, 14.662], [2.172, 10.509, 2.247], [0.519, 2.663, 8.964], [2.079, 0.407, 0.948], [4.006, 3.51, 0.01], [3.487, 3.694, 11.085], [14.374, 12.897, 0.366], [6.255, 12.071, 11.182], [10.842, 3.438, 12.846], [1.837, 11.64, 6.934], [9.994, 4.759, 3.916], [12.117, 11.233, 5.06], [9.59, 6.304, 0.33], [4.921, 1.938, 3.107], [4.917, 13.203, 2.032], [0.349, 4.815, 4.61]]}}, "run_times": ["melt and quench on a learned NEP in LAMMPS, and an anneal on PET-MAD-S 1.6, 6 runs (97 to 104 atoms): 1,026 to 1,146 s each on 4 vCPUs (AMD EPYC).", "r²SCAN+rVV10 relaxation in VASP, 6 runs (97 to 104 atoms): 433 to 1,621 s each on 16 vCPUs (AMD EPYC, Intel Xeon).", "r²SCAN response to a field in VASP, 3 runs (97 to 104 atoms): 1,395 to 2,307 s each on 16 vCPUs (AMD EPYC, Intel Xeon).", "r²SCAN+rVV10 force constants in VASP, 3 runs (97 to 104 atoms): 516 to 942 s each on 16 vCPUs (AMD EPYC, Intel Xeon).", "r²SCAN+rVV10 elastic constants in VASP, 6 runs (97 to 104 atoms): 939 to 1,860 s each on 16 vCPUs (AMD EPYC, Intel Xeon).", "HSE06 levels in VASP, 4 runs (97 to 104 atoms): 166 to 419 s each on 16 vCPUs (AMD EPYC, Intel Xeon).", "r²SCAN optical spectrum in VASP, 4 runs (97 to 104 atoms): 440 to 786 s each on 16 vCPUs (AMD EPYC, Intel Xeon).", "r²SCAN response to a field in VASP, with no result: 66 s on 16 vCPUs (Intel Xeon)."]}